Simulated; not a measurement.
{"formula": "V3O5F", "space_group": "Pmn2_1", "property": "effective masses", "method": {"name": "r²SCAN+U without spin–orbit coupling or phonons, as the bare bands' conductivity masses, averaged over each edge's carriers at 300 K", "program": "The DFT code and BoltzTraP2 26.3.1"}, "notes": ["A carrier's mass is the harmonic mean over directions.", "The distance to the next band is the least at one k-point, among the states within 0.1 eV of the edge.", "A density-of-states mass is that of one band with both spins which would hold as many carriers.", "The moments are held in their order, which a real crystal may have lost at 300 K. Another order, even of nearly the same energy, can halve or double a heavy mass.", "These masses can depend strongly on the U, and with the same U two codes differed by a quarter in one of our tests. Real carriers in such a crystal may hop as small polarons, which are left out.", "Coordinates of k are in the reciprocal axes of the conventional cell.", "The remaining notes are on the crystal's structure and ground state.", "In our tests on oxides, the gap in r²SCAN with a U missed measured ones by 0.5 eV on average, and was about as often too wide as too narrow.", "r²SCAN+U can choose the wrong magnetic order, or give one to a crystal that really has none."], "caution": "Some of these results are doubtful; see the notes after them.", "structure": {"cell": {"a": 2.986, "b": 4.541, "c": 13.613}, "sites": [["V", "2a", 0, 0.2031, 0], ["V", "2a", 0, 0.2118, 0.3139], ["V", "2a", 0, 0.2915, 0.6569], ["O", "2a", 0, 0.5162, 0.2242], ["O", "2a", 0, 0.5741, 0.5506], ["O", "2a", 0, 0.9275, 0.0883], ["O", "2a", 0, 0.9543, 0.4208], ["O", "2a", 0, 0.9727, 0.7559], ["F", "2a", 0, 0.5593, 0.8863]], "relaxed_in": "r²SCAN+U (U = 1 eV on V)", "starting_structure": "a calculated one from the Materials Project"}, "values": {"electron_mass_mₑ": 3.5, "electron_masses_by_direction_mₑ": {"along c": 1.7, "along a": 4.3, "along b": 37}, "electron_density_of_states_mass_mₑ": 3.5, "effective_density_of_conduction_states_at_300_K_per_cm3": 1.6e+20, "conduction_bottom_at": "Γ", "distance_to_the_next_conduction_band_of_its_spin_eV": 0.06, "distance_to_the_conduction_bottom_of_the_other_spin_eV": 1.26, "hole_mass_mₑ": 4.6, "hole_masses_by_direction_mₑ": {"along c": 3.9, "along a": 4.7, "along b": 5.5}, "hole_density_of_states_mass_mₑ": 6.9, "effective_density_of_valence_states_at_300_K_per_cm3": 4.6e+20, "valence_top_at": "near k = (0.32, 0.15, 0)", "distance_to_the_next_valence_band_of_its_spin_eV": 0.0, "distance_to_the_valence_top_of_the_other_spin_eV": 1.66}, "ground_state": {"method": "r²SCAN+U", "program": "dft", "energy_above_hull_meV_per_atom": 0, "magnetic_order": "ferromagnetic"}, "notes_on_the_results": {"notes": ["The gap of these bands, 0.36 eV, is well under HSE06's, 1.37, but HSE06 can overstate the gaps of such compounds, so either may be the nearer.", "The real crystal may be a metal, without these band edges."], "on_the_method": {"known_error": "We have no test on magnets or on bands as narrow as its electrons' and holes', whose masses depend strongly on the functional and the U, and whose real carriers often hop as small polarons."}}, "run_times": {"this_property": ["r²SCAN+U single point with band energies, 7 runs (18 atoms, 192 k-points, spin-polarised): from 17 s (bands at 2 k-points) to 66 s (bands at 320 k-points) on 16 vCPUs (AMD EPYC), summing to 5.0 min.", "BoltzTraP2, band interpolation and Boltzmann transport (18 atoms, 8 bands, 745 irreducible k-points): 34 s on 4 vCPUs (AMD EPYC).", "Together these used 82 vCPU-minutes."]}}